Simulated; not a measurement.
{"series": "Guests put into the same voids of amorphous Ni₆₀Nb₄₀, in which only the guest changes", "guest": "B", "host": "amorphous Ni₆₀Nb₄₀", "what": "One extra B atom, put in turn into each cell's roomiest void and the roomiest that lies 4.5 Å or more from that, and the lowest way that was found out of the place in which it comes to rest. That can be the site of a host atom, which it has pushed away. These are single hops, often uphill or with neighbours moving too, and not a path across the film.", "method": "Plane-wave PAW DFT in our DFT code, in neutral cells at the host's own lattice, with a Gaussian smearing of 0.1 eV and no vibrational terms. r²SCAN relaxed the atoms to about 0.025 eV/Å, and ran climbing-image elastic bands to 0.06, at the one k-point (¼, ¼, ¼) and without the program's default test that a top has only one unstable direction. Its energies are single points with a search for lower electronic states, on a shifted 2×2×2 mesh, with a smooth cutoff centred on 510 eV, and are extrapolated to no smearing. PBEsol and RPBE have the same structures, scaled to the host's volume in that functional, with no relaxation or search of their own, so a very low barrier can come out negative. They start from r²SCAN's state, or for a foreign guest from V to Ni afresh, with a moment on it.", "search": "The learned potential PET-MAD-S 1.6 let the guest fall, up to six times, to any lower state that it found within 2 Å or behind a barrier under 0.3 eV. It then pulled it in up to 16 directions until it rested in a well 2 Å or more away, and relaxed up to six of those paths. r²SCAN ran up to four of the lowest. From r²SCAN's start, another learned potential then made bands to up to 32 points around the guest, and r²SCAN ran up to three of the lowest. Where r²SCAN met a lower start, both searches proposed again from there, for up to six rounds in all. r²SCAN's lowest band from the last start that moves the guest 1.8 Å or more is given, with any that ends in a well preferred.", "definitions": "The solution energy is the cell's with the guest, less the host's and that of an atom of the guest's element. Where the host relaxed to a lower state once the guest was taken out, that state is the reference (host_settled_by_eV). The barrier is the path's top over its start, and the top over the element is the sum of those two. Any settling of the glass along the path counts in its top and end. An element's reference is its crystal, relaxed in each functional: α-rhombohedral B. A rate is (kT/h) exp(−barrier/kT), with that prefactor assumed, for a guest that is already at the start. It ignores the hop back, and so is no rate of diffusion. Neighbours lie within 0.45 Å of the sum of the two covalent radii. Charges and volumes are Bader's, and are null where the program warned of unstable basins at or beside the guest, and for Be, whose charges proved erratic. Moments are Hirshfeld's, and in a host that is otherwise no magnet a small one on the cell alone may be an artefact. atoms_near lists those within 3.6 Å of the guest, by their x, y and z from it in Å. band is at the one k-point, and gives each image's distance of the guest from its start in Å, and its energy in eV. Of the other bands, an unfinished one was usually stopped as too high, so its top is no saddle, and one to no well ends under 0.05 eV below its top. band's_warnings are the program's own codes. estimated_change_at_a_relaxed_volume_eV comes from the pressures and the bulk modulus, and isn't included in any value.", "lab_check": "This missed its check. In 16 scored cases in glasses of metals alone, the main method's mean barrier was on average 48% from the measured activation energy of diffusion (Hahn et al., 1987; Dörner and Mehrer, 1991; Sharma et al., 1994; Faupel et al., 2003; Rigoni et al., 2024), and too low in all, where our mark was 20%. So these single hops' barriers and rates shouldn't be taken for those of long-range diffusion. Changes between guests in one glass were off by a mean of 0.18 eV, or 65% of their measured size, and 8 of the 8 over 0.3 eV had the right sign. Ag's mean barrier in CuZr was 32% over a doubtful measurement that we had set aside beforehand. No solution energy was checked.", "known_errors": "Sites differ, so in nitrides and carbides a case's mean solution energy has a standard error of about 0.24 eV (34% of its typical size), and its mean barrier one of 0.23 eV (18%). In other hosts those are 0.16 eV (26%) and 0.18 eV (16%). A missed path leaves a barrier too high, and a missed site leaves a solution energy too high and usually its barrier too low. A settling of the glass that no run exposed counts as binding, and leaves a solution energy too low. The later rounds of the search lowered the first round's top by over 0.1 eV in 161 of 791 voids. In 5% of hops the motion across the top is chiefly the host's, so the barrier of the guest's own step may differ. In 15 cases, a search twice as hard from another seed moved 90 solution energies by a mean of 0.24 eV (31% of their mean size): 22 down and 14 up by over 0.1 eV, and at worst by 2.0. It moved 88 barriers by a mean of 0.29 eV (22% of their mean size): 22 down and 24 up by over 0.1 eV, and at worst by 2.5. It moved those 15 cases' mean barriers by a mean of 0.16 eV (12% of their mean size). Going from the one k-point to the mesh moved 1309 barriers of voids and vacancies by a mean of 0.05 eV (5% of their mean size), and a 3×3×3 mesh then moved 16 voids' barriers by a mean of 0.02 eV (1% of their mean size). VASP's r²SCAN, on the same structures, differed from 23 barriers by a mean of 0.005 eV (0.5% of their mean size). The test of a top's order left 13 voids' barriers unchanged, 12 of them in metallic glasses. Three more, in trial cells of nitrides, gave no comparison, as the repeat found a lower start. No larger cell was tried.", "the_host": {"cells": "3 periodic cells with no surface, chosen from four or five for a low energy and no strong Bragg peak, though so small a cell can be partly ordered or demixed. Learned potentials quenched them from the melt (NEP89, under 1 GPa, at about 1, 2 and 6 K/ps). The learned PET-MAD-S 1.6 annealed each briefly and kept whichever of 580 or more local disturbances, swaps of unlike atoms among them, lowered it, and r²SCAN relaxed it to about zero stress. Such a glass can still settle further, and a deposited film can be more porous, less pure or crystalline.", "atoms_in_a_cell": {"Nb": 40, "Ni": 60}, "in_r²SCAN_without_spin": {"density_g_cm3": 8.9, "one_cell's_rough_bulk_modulus_GPa": 210, "states_at_the_Fermi_level_per_eV_and_atom": 0.9, "mean_Bader_charges_e": {"Nb": 0.94, "Ni": -0.62}}}, "over_the_voids": {"solution_energy_eV": {"count": 6, "mean": {"r²SCAN": -0.93, "PBEsol": -0.95, "RPBE": -0.84}, "r²SCAN's_range": [-1.64, -0.54], "r²SCAN's_standard_error": 0.18, "methods'_agreement_beyond_0.05_eV": {"on_each_member's_sign": {"agree": 6, "disagree": 0}, "on_each_pair's_order": {"agree": 14, "disagree": 0, "too_close_to_tell": 1}}}, "barrier_eV": {"count": 6, "mean": {"r²SCAN": 1.03, "PBEsol": 1.01, "RPBE": 0.94}, "r²SCAN's_range": [0.7, 1.61], "r²SCAN's_standard_error": 0.14, "methods'_agreement_beyond_0.05_eV": {"on_each_member's_sign": {"agree": 6, "disagree": 0}, "on_each_pair's_order": {"agree": 13, "disagree": 0, "too_close_to_tell": 2}}}, "top_over_the_element_eV": {"count": 6, "mean": {"r²SCAN": 0.1, "PBEsol": 0.06, "RPBE": 0.1}, "r²SCAN's_range": [-0.43, 0.61], "r²SCAN's_standard_error": 0.15, "methods'_agreement_beyond_0.05_eV": {"on_each_member's_sign": {"agree": 3, "disagree": 0, "too_close_to_tell": 3}, "on_each_pair's_order": {"agree": 12, "disagree": 0, "too_close_to_tell": 3}}}}, "voids": [{"cell": 1, "solution_energy_eV": {"r²SCAN": -0.8, "PBEsol": -0.78, "RPBE": -0.75}, "barrier_eV": {"r²SCAN": 1.18, "PBEsol": 1.08, "RPBE": 1.05}, "top_over_the_element_eV": {"r²SCAN": 0.38, "PBEsol": 0.3, "RPBE": 0.3}, "end_over_start_eV": {"r²SCAN": 0.1, "PBEsol": 0.0, "RPBE": 0.02}, "log10_of_the_hop's_rate_per_s": {"100 °C": {"r²SCAN": -3.1, "PBEsol": -1.7, "RPBE": -1.3, "spread": 1.8}, "400 °C": {"r²SCAN": 4.3, "PBEsol": 5.1, "RPBE": 5.3, "spread": 1.0}}, "in_r²SCAN": {"start's_distance_from_the_void_Å": 0.3, "at_the_start": {"neighbours": {"Nb": {"count": 5, "shortest_Å": 2.24, "mean_Å": 2.37}, "Ni": {"count": 3, "shortest_Å": 1.96, "mean_Å": 2.13}}, "charge_e": -1.0, "volume_Å³": 9.4, "moment_μB": 0.0, "atoms_near": "Ni 1.18 -0.83 1.32; Ni 1.79 -0.21 -0.93; Nb -0.92 1.24 1.62; Nb -0.34 1.72 -1.40; Nb -1.42 -1.74 0.52; Nb -0.19 -1.40 -1.90; Ni -2.27 0.46 -0.65; Nb 1.93 1.76 0.53; Ni 1.14 -2.78 -0.20; Ni -0.58 -0.83 3.04; Ni 0.73 0.30 -3.35"}, "host_atoms_displaced_over_1_Å_at_the_start": {}, "rise_in_the_cell's_pressure_on_insertion_GPa": 0.97, "estimated_change_at_a_relaxed_volume_eV": {"solution_energy": -0.02, "barrier": 0.0}, "at_the_top": {"neighbours": {"Nb": {"count": 5, "shortest_Å": 2.26, "mean_Å": 2.44}, "Ni": {"count": 3, "shortest_Å": 2.21, "mean_Å": 2.26}}, "charge_e": -0.98, "volume_Å³": 10.7, "moment_μB": 0.0, "atoms_near": "Ni 1.76 1.28 0.37; Ni 1.80 -0.70 -1.08; Nb 1.35 -1.02 1.50; Nb -2.07 0.92 -0.10; Nb 0.08 0.95 -2.14; Ni 0.03 1.20 2.02; Nb -1.77 -0.92 1.65; Nb -0.36 -2.73 -0.23; Ni -2.16 -1.16 -1.47; Nb -0.03 3.23 0.43; Nb 0.04 -1.89 -2.87; Ni 2.27 2.04 -1.74"}, "moving_most_across_the_top": "the guest", "at_the_end": {"neighbours": {"Nb": {"count": 6, "shortest_Å": 2.28, "mean_Å": 2.41}, "Ni": {"count": 2, "shortest_Å": 2.1, "mean_Å": 2.14}}, "charge_e": -1.19, "volume_Å³": 10.5, "moment_μB": 0.0}, "jump_Å": 3.2, "neighbours_left_behind": 6, "other_atoms_that_moved_over_1_Å": ["Nb 1.1"], "band": [[0.0, 0.0], [0.3, 0.27], [1.0, 1.01], [1.3, 0.98], [1.5, 0.88], [1.7, 0.91], [1.9, 1.0], [2.5, 1.11], [2.9, 0.62], [3.1, 0.04], [3.2, -0.02]], "other_bands'_tops_eV": ["1.18", "1.46", "1.05 (to no well)", "1.56 (unfinished)", "1.79 (unfinished)"], "moved_with_spin": false, "rise_in_the_cell's_pressure_from_start_to_top_GPa": -0.04}}, {"cell": 1, "solution_energy_eV": {"r²SCAN": -1.64, "PBEsol": -1.63, "RPBE": -1.33}, "barrier_eV": {"r²SCAN": 1.61, "PBEsol": 1.62, "RPBE": 1.44}, "top_over_the_element_eV": {"r²SCAN": -0.03, "PBEsol": -0.01, "RPBE": 0.11}, "end_over_start_eV": {"r²SCAN": 1.34, "PBEsol": 1.37, "RPBE": 1.14}, "log10_of_the_hop's_rate_per_s": {"100 °C": {"r²SCAN": -8.9, "PBEsol": -9.0, "RPBE": -6.5, "spread": 2.5}, "400 °C": {"r²SCAN": 1.1, "PBEsol": 1.0, "RPBE": 2.4, "spread": 1.4}}, "in_r²SCAN": {"start's_distance_from_the_void_Å": 0.3, "at_the_start": {"neighbours": {"Nb": {"count": 4, "shortest_Å": 2.59, "mean_Å": 2.74}, "Ni": {"count": 6, "shortest_Å": 2.0, "mean_Å": 2.12}}, "charge_e": -0.41, "volume_Å³": 8.3, "moment_μB": 0.0, "atoms_near": "Ni -0.38 -1.82 0.72; Ni 1.31 0.70 -1.34; Ni -1.42 0.74 1.27; Ni -1.12 0.40 -1.74; Ni 1.00 1.53 1.13; Ni 0.19 -1.69 -1.72; Nb 2.22 -1.34 -0.07; Nb -0.38 2.57 -0.66; Nb 0.90 -0.62 2.54; Nb -2.62 -1.17 -0.49; Ni 3.12 0.59 1.43"}, "host_atoms_displaced_over_1_Å_at_the_start": {}, "rise_in_the_cell's_pressure_on_insertion_GPa": 0.56, "estimated_change_at_a_relaxed_volume_eV": {"solution_energy": -0.01, "barrier": -0.02}, "at_the_top": {"neighbours": {"Nb": {"count": 4, "shortest_Å": 2.54, "mean_Å": 2.79}, "Ni": {"count": 4, "shortest_Å": 1.87, "mean_Å": 1.96}}, "charge_e": -0.23, "volume_Å³": 8.4, "moment_μB": 0.0, "atoms_near": "Ni 0.88 -1.49 -0.72; Ni -0.99 1.45 -0.70; Ni -0.06 -0.91 1.73; Ni 1.52 1.47 -0.22; Nb -2.45 -0.28 0.61; Ni -1.30 -2.29 0.03; Nb 2.52 -0.58 1.02; Nb -1.52 -0.98 -2.28; Nb 0.74 1.14 -2.59; Ni -1.19 1.61 2.27; Ni 2.68 -0.17 -1.81; Nb -0.09 3.44 0.42; Ni 1.24 2.38 2.25"}, "moving_most_across_the_top": "the guest", "at_the_end": {"neighbours": {"Nb": {"count": 3, "shortest_Å": 2.38, "mean_Å": 2.51}, "Ni": {"count": 5, "shortest_Å": 1.84, "mean_Å": 2.09}}, "charge_e": -0.53, "volume_Å³": 8.6, "moment_μB": 0.0}, "jump_Å": 2.11, "neighbours_left_behind": 5, "other_atoms_that_moved_over_1_Å": [], "band": [[0.0, 0.0], [0.3, 0.32], [0.9, 1.32], [1.4, 1.64], [1.7, 1.56], [1.9, 1.46], [2.1, 1.42]], "other_bands'_tops_eV": ["1.64", "1.73", "1.83", "1.83 (unfinished)", "2.08 (unfinished)"], "moved_with_spin": false, "rise_in_the_cell's_pressure_from_start_to_top_GPa": 0.53}}, {"cell": 2, "solution_energy_eV": {"r²SCAN": -0.54, "PBEsol": -0.58, "RPBE": -0.55}, "barrier_eV": {"r²SCAN": 1.15, "PBEsol": 1.1, "RPBE": 1.02}, "top_over_the_element_eV": {"r²SCAN": 0.61, "PBEsol": 0.53, "RPBE": 0.46}, "end_over_start_eV": {"r²SCAN": -0.13, "PBEsol": -0.13, "RPBE": -0.04}, "log10_of_the_hop's_rate_per_s": {"100 °C": {"r²SCAN": -2.6, "PBEsol": -2.0, "RPBE": -0.8, "spread": 1.8}, "400 °C": {"r²SCAN": 4.5, "PBEsol": 4.9, "RPBE": 5.5, "spread": 1.0}}, "in_r²SCAN": {"start's_distance_from_the_void_Å": 0.7, "at_the_start": {"neighbours": {"Nb": {"count": 5, "shortest_Å": 2.26, "mean_Å": 2.36}, "Ni": {"count": 3, "shortest_Å": 1.97, "mean_Å": 2.18}}, "charge_e": -1.06, "volume_Å³": 9.9, "moment_μB": 0.0, "atoms_near": "Ni -1.67 -0.91 -0.53; Nb 0.45 -0.45 -2.16; Nb 0.95 0.16 2.04; Ni 2.19 -0.54 -0.20; Ni -1.12 1.40 -1.43; Nb 1.14 2.03 0.00; Nb -1.85 1.17 1.07; Nb 0.25 -2.49 0.39; Ni -1.58 -1.33 1.91; Ni -0.93 -2.68 -1.98; Ni -0.14 2.44 2.52; Ni 2.26 -2.05 1.77; Ni -0.93 3.47 0.04; Ni -1.93 -0.50 -3.00"}, "host_atoms_displaced_over_1_Å_at_the_start": {}, "rise_in_the_cell's_pressure_on_insertion_GPa": 0.91, "estimated_change_at_a_relaxed_volume_eV": {"solution_energy": -0.02, "barrier": -0.01}, "at_the_top": {"neighbours": {"Nb": {"count": 4, "shortest_Å": 2.22, "mean_Å": 2.41}, "Ni": {"count": 3, "shortest_Å": 1.91, "mean_Å": 2.14}}, "charge_e": -0.78, "volume_Å³": 9.7, "moment_μB": 0.0, "atoms_near": "Ni 1.84 0.51 -0.07; Ni -2.00 0.28 -0.16; Nb -0.26 0.73 -2.08; Nb -0.72 -1.95 0.83; Nb -0.01 1.05 2.05; Ni 1.44 -1.04 1.73; Ni 0.72 -2.38 -1.39; Nb 0.32 2.86 0.10; Ni -1.66 -1.59 -1.75; Ni -2.44 -0.40 2.16; Nb 2.23 -0.47 -2.43; Ni 2.94 -1.66 -0.13; Ni -1.92 2.50 -1.37; Ni 2.25 2.06 -1.87"}, "moving_most_across_the_top": "the guest", "at_the_end": {"neighbours": {"Nb": {"count": 3, "shortest_Å": 2.26, "mean_Å": 2.44}, "Ni": {"count": 5, "shortest_Å": 1.95, "mean_Å": 2.05}}, "charge_e": -0.59, "volume_Å³": 8.4, "moment_μB": 0.0}, "jump_Å": 2.98, "neighbours_left_behind": 5, "other_atoms_that_moved_over_1_Å": [], "band": [[0.0, 0.0], [0.4, 0.24], [0.9, 0.86], [1.3, 1.12], [1.7, 0.87], [2.2, 0.61], [2.7, 0.04], [3.0, -0.12]], "other_bands'_tops_eV": ["1.13", "1.48", "1.43 (unfinished)", "1.45 (unfinished)", "1.63 (unfinished)"], "moved_with_spin": false, "rise_in_the_cell's_pressure_from_start_to_top_GPa": 0.17}}, {"cell": 2, "solution_energy_eV": {"r²SCAN": -0.69, "PBEsol": -0.72, "RPBE": -0.7}, "barrier_eV": {"r²SCAN": 0.7, "PBEsol": 0.73, "RPBE": 0.66}, "top_over_the_element_eV": {"r²SCAN": 0.0, "PBEsol": 0.01, "RPBE": -0.03}, "end_over_start_eV": {"r²SCAN": 0.14, "PBEsol": 0.13, "RPBE": 0.19}, "log10_of_the_hop's_rate_per_s": {"100 °C": {"r²SCAN": 3.5, "PBEsol": 3.1, "RPBE": 3.9, "spread": 0.8}, "400 °C": {"r²SCAN": 7.9, "PBEsol": 7.7, "RPBE": 8.2, "spread": 0.5}}, "in_r²SCAN": {"start's_distance_from_the_void_Å": 1.0, "at_the_start": {"neighbours": {"Nb": {"count": 5, "shortest_Å": 2.27, "mean_Å": 2.42}, "Ni": {"count": 4, "shortest_Å": 2.08, "mean_Å": 2.21}}, "charge_e": -1.03, "volume_Å³": 9.9, "moment_μB": 0.0, "atoms_near": "Ni 1.62 -1.23 -0.38; Ni -0.33 -1.94 0.90; Ni -0.45 1.63 1.47; Nb 1.90 1.23 -0.11; Nb -2.19 0.00 0.73; Ni 0.54 0.47 -2.26; Nb -0.87 -1.52 -1.61; Nb 1.24 -0.29 2.21; Nb -0.88 2.24 -0.95; Ni -1.17 -0.60 3.03; Ni -2.00 0.81 -2.82"}, "host_atoms_displaced_over_1_Å_at_the_start": {}, "rise_in_the_cell's_pressure_on_insertion_GPa": 0.88, "estimated_change_at_a_relaxed_volume_eV": {"solution_energy": -0.02, "barrier": -0.01}, "at_the_top": {"neighbours": {"Nb": {"count": 3, "shortest_Å": 2.21, "mean_Å": 2.24}, "Ni": {"count": 3, "shortest_Å": 1.95, "mean_Å": 1.99}}, "charge_e": -0.8, "volume_Å³": 9.3, "moment_μB": 0.0, "atoms_near": "Ni -0.43 1.88 0.27; Ni -0.28 -1.93 -0.26; Ni -0.90 -0.65 1.73; Nb 1.85 -0.47 1.12; Nb -2.14 -0.05 -0.57; Nb 1.58 0.54 -1.56; Ni 1.79 -1.97 -1.26; Ni 1.63 1.95 1.53; Nb -0.74 2.14 -2.25; Nb -0.61 -1.61 -2.79; Ni 0.78 -2.62 1.94; Nb -0.21 1.45 3.04"}, "moving_most_across_the_top": "the guest", "at_the_end": {"neighbours": {"Nb": {"count": 4, "shortest_Å": 2.28, "mean_Å": 2.4}, "Ni": {"count": 4, "shortest_Å": 1.93, "mean_Å": 2.11}}, "charge_e": -0.77, "volume_Å³": 9.1, "moment_μB": 0.0}, "jump_Å": 2.03, "neighbours_left_behind": 4, "other_atoms_that_moved_over_1_Å": [], "band": [[0.0, 0.0], [0.2, 0.18], [0.5, 0.36], [0.8, 0.55], [1.2, 0.72], [1.7, 0.41], [2.0, 0.13]], "other_bands'_tops_eV": ["0.72", "0.72", "0.72", "1.03", "1.02 (unfinished)"], "moved_with_spin": false, "rise_in_the_cell's_pressure_from_start_to_top_GPa": 0.31}}, {"cell": 3, "solution_energy_eV": {"r²SCAN": -0.62, "PBEsol": -0.66, "RPBE": -0.59}, "barrier_eV": {"r²SCAN": 0.7, "PBEsol": 0.67, "RPBE": 0.67}, "top_over_the_element_eV": {"r²SCAN": 0.07, "PBEsol": 0.0, "RPBE": 0.08}, "end_over_start_eV": {"r²SCAN": -0.39, "PBEsol": -0.42, "RPBE": -0.25}, "log10_of_the_hop's_rate_per_s": {"100 °C": {"r²SCAN": 3.5, "PBEsol": 3.9, "RPBE": 3.8, "spread": 0.4}, "400 °C": {"r²SCAN": 7.9, "PBEsol": 8.2, "RPBE": 8.1, "spread": 0.3}}, "in_r²SCAN": {"start's_distance_from_the_void_Å": 0.2, "at_the_start": {"neighbours": {"Nb": {"count": 4, "shortest_Å": 2.29, "mean_Å": 2.32}, "Ni": {"count": 4, "shortest_Å": 2.04, "mean_Å": 2.12}}, "charge_e": -0.88, "volume_Å³": 9.0, "moment_μB": 0.0, "atoms_near": "Ni 0.33 -2.00 0.14; Ni -1.16 1.70 -0.06; Ni -0.14 0.78 1.98; Ni 1.47 -0.60 -1.61; Nb 1.96 -0.29 1.16; Nb -1.05 -0.44 -2.01; Nb -2.02 -0.83 0.82; Nb 1.14 1.73 -1.13; Ni 0.93 2.73 1.11; Ni -1.58 -2.64 -1.05; Ni 0.21 -2.04 2.59; Ni -3.23 0.69 -1.20; Ni -2.48 1.46 2.10; Ni 2.66 -2.37 -0.40; Ni 0.41 0.95 -3.44"}, "host_atoms_displaced_over_1_Å_at_the_start": {}, "rise_in_the_cell's_pressure_on_insertion_GPa": 0.84, "estimated_change_at_a_relaxed_volume_eV": {"solution_energy": -0.02, "barrier": 0.0}, "at_the_top": {"neighbours": {"Nb": {"count": 3, "shortest_Å": 2.25, "mean_Å": 2.4}, "Ni": {"count": 4, "shortest_Å": 1.92, "mean_Å": 2.1}}, "charge_e": -0.61, "volume_Å³": 9.2, "moment_μB": 0.0, "atoms_near": "Ni -1.18 1.16 -0.96; Ni 0.16 0.63 1.91; Ni 0.92 2.00 0.17; Ni 0.32 -2.10 -0.72; Nb 2.02 -0.87 0.48; Nb -2.01 -1.37 0.00; Nb 1.24 0.93 -1.97; Ni -2.26 0.87 1.28; Nb -1.00 -1.01 -2.84; Ni -1.52 -1.04 2.59; Ni 0.19 -2.69 1.70; Ni 1.55 -1.28 -2.73"}, "moving_most_across_the_top": "the guest", "at_the_end": {"neighbours": {"Nb": {"count": 3, "shortest_Å": 2.44, "mean_Å": 2.6}, "Ni": {"count": 6, "shortest_Å": 2.0, "mean_Å": 2.2}}, "charge_e": -0.57, "volume_Å³": 9.3, "moment_μB": 0.0}, "jump_Å": 2.37, "neighbours_left_behind": 4, "other_atoms_that_moved_over_1_Å": ["Ni 1.9"], "band": [[0.0, 0.0], [0.4, 0.34], [1.0, 0.74], [1.6, 0.51], [2.2, -0.32], [2.4, -0.44], [2.1, 0.08], [2.0, 0.16], [2.0, 0.16], [2.2, -0.12], [2.4, -0.47]], "other_bands'_tops_eV": ["0.74", "1.03 (unfinished)", "1.04 (unfinished)", "1.11 (unfinished)"], "moved_with_spin": false, "rise_in_the_cell's_pressure_from_start_to_top_GPa": 0.07}}, {"cell": 3, "solution_energy_eV": {"r²SCAN": -1.3, "PBEsol": -1.31, "RPBE": -1.09}, "barrier_eV": {"r²SCAN": 0.87, "PBEsol": 0.85, "RPBE": 0.78}, "top_over_the_element_eV": {"r²SCAN": -0.43, "PBEsol": -0.46, "RPBE": -0.31}, "end_over_start_eV": {"r²SCAN": 0.09, "PBEsol": 0.09, "RPBE": 0.1}, "log10_of_the_hop's_rate_per_s": {"100 °C": {"r²SCAN": 1.1, "PBEsol": 1.4, "RPBE": 2.3, "spread": 1.2}, "400 °C": {"r²SCAN": 6.6, "PBEsol": 6.8, "RPBE": 7.3, "spread": 0.7}}, "in_r²SCAN": {"start's_distance_from_the_void_Å": 0.2, "at_the_start": {"neighbours": {"Nb": {"count": 4, "shortest_Å": 2.41, "mean_Å": 2.5}, "Ni": {"count": 4, "shortest_Å": 2.0, "mean_Å": 2.05}}, "charge_e": -0.65, "volume_Å³": 9.1, "moment_μB": 0.0, "atoms_near": "Ni 1.90 0.61 0.10; Ni -1.56 -0.36 -1.24; Ni -0.69 -1.89 0.44; Ni -0.84 0.09 1.94; Nb 0.94 -1.36 -1.75; Nb -0.06 2.29 0.88; Nb 1.33 -1.25 1.81; Nb 0.24 1.50 -2.08; Ni -1.89 2.13 -0.98; Ni -2.86 -0.32 0.95; Ni 1.50 1.05 2.70; Ni 1.28 -3.27 -0.18; Ni -1.18 -2.86 -1.71; Ni 2.71 0.59 -2.26"}, "host_atoms_displaced_over_1_Å_at_the_start": {}, "rise_in_the_cell's_pressure_on_insertion_GPa": 0.61, "estimated_change_at_a_relaxed_volume_eV": {"solution_energy": -0.01, "barrier": -0.01}, "at_the_top": {"neighbours": {"Nb": {"count": 2, "shortest_Å": 2.32, "mean_Å": 2.57}, "Ni": {"count": 5, "shortest_Å": 1.9, "mean_Å": 2.07}}, "charge_e": -0.35, "volume_Å³": 8.7, "moment_μB": 0.0, "atoms_near": "Ni -0.34 -1.06 -1.55; Ni 0.40 -0.41 1.90; Ni -0.68 1.54 -1.15; Ni -1.62 -0.94 0.84; Nb 1.22 1.81 0.78; Ni 0.55 -2.30 0.29; Nb 1.43 0.96 -2.22; Ni -1.90 1.90 0.96; Ni 2.98 0.00 0.00; Nb -2.79 0.22 -1.16; Nb 2.10 -1.93 -2.03; Ni -0.96 0.54 -3.37; Nb 2.52 -1.84 1.77"}, "moving_most_across_the_top": "the guest", "at_the_end": {"neighbours": {"Nb": {"count": 4, "shortest_Å": 2.42, "mean_Å": 2.63}, "Ni": {"count": 5, "shortest_Å": 1.95, "mean_Å": 2.07}}, "charge_e": -0.55, "volume_Å³": 8.6, "moment_μB": 0.0}, "jump_Å": 2.52, "neighbours_left_behind": 5, "other_atoms_that_moved_over_1_Å": [], "band": [[0.0, 0.0], [0.4, 0.18], [0.8, 0.61], [1.3, 0.86], [1.8, 0.58], [2.2, 0.24], [2.5, 0.06]], "other_bands'_tops_eV": ["0.86", "0.86", "1.85 (unfinished)"], "moved_with_spin": false, "rise_in_the_cell's_pressure_from_start_to_top_GPa": 0.22}}], "run_times": ["a search for paths on the learned potential PET-MAD-S 1.6 (101 atoms): 2,562 s on 16 vCPUs (AMD EPYC).", "r²SCAN relaxations and elastic bands in our DFT code, for a guest in a void, 12 runs (101 atoms): 23 to 75 s each on one H100.", "searches for saddles and their ends with a learned potential, and not DFT, 6 runs (101 atoms): 106 to 173 s each on one shared H100.", "searches for lower electronic states, and single points in r²SCAN, PBEsol and RPBE, in our DFT code, 6 runs (101 atoms): 112 to 137 s each on one H100.", "r²SCAN relaxation of an element's crystal in our DFT code (12 atoms): 8 s on 8 vCPUs (AMD EPYC).", "PBEsol relaxation of an element's crystal in our DFT code (12 atoms): 7 s on 8 vCPUs (AMD EPYC).", "RPBE relaxation of an element's crystal in our DFT code (12 atoms): 7 s on 8 vCPUs (AMD EPYC).", "searches for lower electronic states, and single points in r²SCAN, PBEsol and RPBE, in our DFT code, 3 runs (100 atoms): 40 to 52 s each on one H200."]}